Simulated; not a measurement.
{"formula": "Li4MnH6", "space_group": "Im-3m", "property": "electric field gradients and quadrupole couplings", "method": {"name": "r²SCAN", "program": "dft", "known_error": "In our tests on 74 crystals, none a known magnet or with a U, 83 quadrupole couplings lay typically 10% from the measured ones, but small ones can be far off, and in four salts with nearly degenerate d orbitals Fe's Mössbauer splittings were mostly 1.6 to 3 times too large."}, "notes": ["The gradients are for atoms at rest. Vzz is the tensor's principal value of largest size. A coupling is the size of eQVzz/h, for the isotope's tabulated quadrupole moment Q (Stone, IAEA, INDC(NDS)-0833, 2021).", "Our tests had no ²H.", "The remaining notes are on the crystal's structure and ground state.", "r²SCAN can choose the wrong magnetic order, or give one to a crystal that really has none."], "caution": "The crystal's structure or ground state is in some doubt; see the notes after the results.", "structure": {"cell": {"a": 5.844}, "sites": [["Li", "8c", 0.25, 0.25, 0.25], ["Mn", "2a", 0, 0, 0], ["H", "12e", 0.283, 0, 0]], "relaxed_in": "r²SCAN", "starting_structure": "a calculated one, made by putting other elements into a structure from the Materials Project or the Crystallography Open Database and relaxing it with the learned potential PET-OMat"}, "values": {"sites": {"Li": {"Vzz_1e21_V_per_m2": -0.36, "asymmetry": 0.08, "isotope": "7Li", "quadrupole_coupling_size_MHz": 0.349, "highest_NQR_line_MHz": 0.175}, "Mn": {"Vzz_1e21_V_per_m2": -9.15, "asymmetry": 0.21, "isotope": "55Mn", "quadrupole_coupling_size_MHz": 73.0, "highest_NQR_line_MHz": 21.7}, "H": {"Vzz_1e21_V_per_m2": 0.69, "asymmetry": 0.15, "isotope": "2H", "quadrupole_coupling_size_MHz": 0.047, "highest_NQR_line_MHz": 0.037}}}, "ground_state": {"method": "r²SCAN", "program": "dft", "energy_above_hull_meV_per_atom": 43, "magnetic_order": "antiferromagnetic", "kind_of_order_is_decided_in_this_method": false}, "notes_on_the_results": {"notes": ["Among the atoms of Li, Vzz lies along 4 different directions.", "The gradients are those of the magnetic state, whose order, uneven filling of the orbitals or slight distortion can give a site a gradient or an asymmetry that the structure's symmetry forbids. Where it makes a site's atoms differ, the largest is given. Vzz runs from −0.36 to −0.26 at Li and from +0.66 to +0.69 at H. An NQR line leaves out the hyperfine field of that order, which would split it.", "The remaining notes are on the crystal's structure and ground state.", "The magnetic order is undecided, since the lowest states are too close to rank with confidence.", "The gap depends on the order: in r²SCAN and on the same k-points, another state, with a net moment of 1.0 μB per formula unit, has a gap that is 0.11 eV narrower.", "In its magnetic order, a distortion strains the crystal by up to 1.3% and shifts atoms by up to 0.04 Å, which is averaged out in the structure that is given.", "Without a U, the gap in r²SCAN of a compound with moments on an open d shell can be several times too narrow."]}, "run_times": {"this_property": ["r²SCAN single point with electric field gradients (22 atoms, 240 k-points, spin-polarised): 10 s on 16 vCPUs (Intel Xeon)."]}}